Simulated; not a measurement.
{"formula": "Mn2N", "space_group": "C2/m", "property": "plasma frequency and Fermi velocity", "method": {"name": "r²SCAN", "program": "The DFT code and BoltzTraP2 26.3.1", "known_error": "In our tests on 28 metals, its plasma frequencies missed the measured ones by 13% in the median and were mostly too high, most of all in the magnets Fe and FeSn, at 1.7 and 2.6 times the measured."}, "notes": ["BoltzTraP2 interpolated the bands from 783 irreducible k-points. The sums over the Fermi surface are at 300 K, without spin–orbit coupling. The plasma frequency is Drude's, unscreened. All electrons are taken to have one mean free path λ, which isn't calculated. Correlations that make electrons heavier are left out.", "These are the figures of the magnetic order that is given, and can change much with that order.", "The remaining notes are on the crystal's structure and ground state.", "r²SCAN can give a metal moments that are too large, or that the real one lacks, and can choose the wrong order.", "r²SCAN's large moments on Mn made several metals' volumes over 5% too large in our tests."], "structure": {"cell": {"a": 4.834, "b": 3.03, "c": 4.527, "beta": 92.1}, "sites": [["Mn", "4i", 0.3201, 0, 0.743], ["N", "2a", 0, 0, 0]], "relaxed_in": "r²SCAN", "starting_structure": "a calculated one from the Materials Project"}, "values": {"plasma_frequency_eV": 2.23, "rms_fermi_velocity_1e5_m_per_s": 2.57, "resistivity_times_mean_free_path_1e-16_ohm_m2": 28.1, "lowest_plasma_frequency_eV": 1.85, "highest_plasma_frequency_eV": 2.46, "resistivity_times_mean_free_path_along_best_axis_1e-16_ohm_m2": 20.3, "resistivity_times_mean_free_path_along_worst_axis_1e-16_ohm_m2": 42.8}, "ground_state": {"method": "r²SCAN", "program": "dft", "energy_above_hull_meV_per_atom": 4, "magnetic_order": "antiferromagnetic"}, "notes_on_the_results": {"notes": ["The plasma frequency is 2.46 eV at 16° from [10−1], 2.32 along b and 1.85 at 20° from [101], with a root mean square of 2.23. On their own k-mesh, these sums have 0.32 states per eV and atom at the Fermi level.", "The resistivity times λ is 20.3 × 10⁻¹⁶ Ω m² at 10° from [10−1], 29.4 along b and 42.8 at 14° from [101], with a harmonic mean of 28.1.", "The remaining notes are on the crystal's structure and ground state.", "The crystal's relaxation began in space group P-3m1 with 3 atoms in the primitive cell, and didn't keep that symmetry."]}, "run_times": {"this_property": ["r²SCAN single point with band energies, 3 runs (6 atoms, 1,470 k-points, spin-polarised): from 12 s (bands at 304 k-points) to 13 s (bands at 783 k-points) on 16 vCPUs (AMD EPYC), summing to 37 s.", "BoltzTraP2, band interpolation and Boltzmann transport, 2 runs (6 atoms, 6 bands): 4 s (304 irreducible k-points) and 6 s (783 irreducible k-points) on 4 vCPUs (Intel Xeon).", "Together these used 11 vCPU-minutes."]}}